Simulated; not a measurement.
{"formula": "C11H15N3O7", "space_group": "P-1", "property": "band gap", "method": {"name": "HSE06, without phonons or spin–orbit coupling, but for the values that name the coupling", "program": "dft", "known_error": ""}, "notes": ["Coordinates of k are in the reciprocal axes of the conventional cell."], "values": {"band_gap_eV": 3.12, "gap_type": "indirect", "valence_top_at": "zone-boundary point k = (0, 0.5, 0.5)", "conduction_bottom_at": "zone-boundary point k = (0.5, 0.5, 0.5)", "least_direct_gap_eV": 3.18, "least_direct_gap_at": "zone-boundary point k = (0.5, 0.5, 0.5)", "band_gap_with_spin_orbit_eV": 3.12}, "structure": {"cell": {"a": 7.119, "b": 9.856, "c": 10.608, "alpha": 66.45, "beta": 79.69, "gamma": 72.02}, "sites": [["C", "2i", 0.0277, 0.2996, -0.0025], ["C", "2i", 0.1134, 0.851, 0.3356], ["C", "2i", 0.1748, 0.7281, 0.9846], ["C", "2i", 0.1797, 0.578, 0.3778], ["C", "2i", 0.1837, 0.6879, 0.4256], ["C", "2i", 0.2446, 0.423, 0.4581], ["C", "2i", 0.2532, 0.6483, 0.5593], ["C", "2i", 0.3132, 0.3765, 0.587], ["C", "2i", 0.3157, 0.4851, 0.6375], ["C", "2i", 0.4186, 0.8495, 0.8054], ["C", "2i", 0.4306, 0.9639, 0.8631], ["H", "2i", 0.0398, 0.3549, 0.0656], ["H", "2i", 0.0517, 0.3757, 0.8916], ["H", "2i", 0.1448, 0.1927, 0.0179], ["H", "2i", 0.126, 0.6133, 0.2774], ["H", "2i", 0.112, 0.922, 0.8088], ["H", "2i", 0.1821, 0.8979, 0.4743], ["H", "2i", 0.1812, 0.7936, 0.0448], ["H", "2i", 0.2125, 0.761, 0.7758], ["H", "2i", 0.2916, 0.6213, 0.0142], ["H", "2i", 0.3103, 0.0683, 0.8295], ["H", "2i", 0.3641, 0.2559, 0.6481], ["H", "2i", 0.4247, 0.9171, 0.9752], ["H", "2i", 0.4417, 0.8927, 0.6934], ["H", "2i", 0.4294, 0.0055, 0.1743], ["H", "2i", 0.4727, 0.2603, 0.153], ["O", "2i", 0.044, 0.8896, 0.2246], ["O", "2i", 0.1272, 0.9549, 0.3793], ["O", "2i", 0.1726, 0.3533, 0.2939], ["O", "2i", 0.2615, 0.7512, 0.5987], ["O", "2i", 0.2822, 0.1729, 0.4854], ["O", "2i", 0.3674, 0.5155, 0.8323], ["O", "2i", 0.4835, 0.2911, 0.8192], ["N", "2i", 0.2197, 0.8179, 0.8372], ["N", "2i", 0.2335, 0.3086, 0.4092], ["N", "2i", 0.3935, 0.4274, 0.7712]], "relaxed_in": "r²SCAN+rVV10", "starting_structure": "a measured one from the Crystallography Open Database"}, "ground_state": {"method": "r²SCAN+rVV10", "program": "dft", "energy_above_hull_meV_per_atom": 352, "band_gap_eV": 2.38, "magnetic_order": "none"}, "notes_on_the_results": {"notes": ["Spin–orbit coupling doesn't change the gap in r²SCAN on this structure, and so is taken not to change HSE06's.", "The remaining notes are on the crystal's structure and ground state.", "Its volume ends 7% smaller than in the measured structure from which it began. The calculation leaves out thermal and zero-point expansion."]}, "run_times": {"this_property": ["HSE06 single point with band energies (72 atoms, 18 k-points, bands at 6 k-points): 46 s on 32 vCPUs (Intel Xeon).", "r²SCAN single point, 2 runs (72 atoms): 18 s (18 k-points) and 52 s (72 k-points) on 16 vCPUs (Intel Xeon).", "r²SCAN single point with band energies, 2 runs (72 atoms, 18 k-points): 26 s (bands at 44 k-points) and 36 s (bands at 77 k-points) on 16 vCPUs (Intel Xeon).", "r²SCAN+SOC single point with band energies (72 atoms, 18 k-points, with a search for the band edges over many further k-points): 49 s on 16 vCPUs (Intel Xeon).", "Together these used 73 vCPU-minutes.", "Of these, the runs added for a study of the band edges with spin–orbit coupling (methods run: r²SCAN, r²SCAN+SOC) used 48 vCPU-minutes.", "A calculation may also rest on runs that weren't added for it."]}}